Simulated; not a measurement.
{"formula": "Ti3O5(OH)2", "space_group": "C2/m", "property": "cell", "units": {"volume": "Å³ per atom", "a": "Å", "b": "Å", "c": "Å", "β": "degrees"}, "notes": ["A calculated cell leaves out zero-point and thermal expansion, unless its method names them.", "The starting structure is a calculated one from the Materials Project, with 24 atoms in the primitive cell.", "A method without structure_from relaxed the crystal itself. Its time sums all of its runs on this crystal, with any search of magnetic orders. A method with structure_from starts from that ground state, whose runs its time leaves out, and so does one with relaxed_again_from, which then relaxes the crystal by its own method. Runs on elements and free atoms, which many crystals share, are mostly left out too. Machines differ, so like runs' times can differ severalfold. K-points are counted before symmetry."], "calculated": {"the local density approximation": [{"method": "LDA", "program": "our DFT code", "values": {"volume": 10.95, "a": 15.496, "b": 3.703, "c": 9.267, "β": 98.55}, "vCPU_hours": 0.19, "longest_run": "Our DFT code, LDA relaxation (24 atoms, 24 k-points, 9 steps): 21 s on 4 vCPUs (AMD EPYC)"}], "GGAs": [{"method": "AM05", "program": "VASP 6.6.1", "values": {"volume": 11.65, "a": 16.18, "b": 3.737, "c": 9.4, "β": 100.28}}, {"method": "BLYP", "program": "our DFT code", "values": {"volume": 12.53, "a": 16.703, "b": 3.778, "c": 9.674, "β": 99.96}, "vCPU_hours": 0.17, "longest_run": "Our DFT code, BLYP relaxation (24 atoms, 24 k-points, 7 steps): 16 s on 4 vCPUs (AMD EPYC)"}, {"method": "PBE", "program": "VASP 6.6.1", "values": {"volume": 12.03, "a": 16.34, "b": 3.762, "c": 9.528, "β": 99.66}}, {"method": "PBE", "program": "our DFT code", "values": {"volume": 12.05, "a": 16.356, "b": 3.762, "c": 9.534, "β": 99.7}, "vCPU_hours": 0.16, "longest_run": "Our DFT code, PBE relaxation (24 atoms, 24 k-points, 7 steps): 18 s on 4 vCPUs (AMD EPYC)"}, {"method": "PBEsol", "program": "our DFT code", "values": {"volume": 11.48, "a": 15.955, "b": 3.736, "c": 9.377, "β": 99.57}, "vCPU_hours": 0.16, "longest_run": "Our DFT code, PBEsol relaxation (24 atoms, 24 k-points, 8 steps): 21 s on 4 vCPUs (AMD EPYC)"}, {"method": "PBEsol", "program": "VASP 6.6.1", "values": {"volume": 11.47, "a": 15.943, "b": 3.736, "c": 9.376, "β": 99.55}}, {"method": "revPBE", "program": "our DFT code", "values": {"volume": 12.67, "a": 16.912, "b": 3.781, "c": 9.649, "β": 99.65}, "vCPU_hours": 0.23, "longest_run": "Our DFT code, revPBE relaxation (24 atoms, 144 k-points, 2 steps): 19 s on 16 vCPUs (Intel Xeon)"}, {"method": "RPBE", "program": "our DFT code", "values": {"volume": 12.88, "a": 17.075, "b": 3.786, "c": 9.694, "β": 99.31}, "vCPU_hours": 0.23, "longest_run": "Our DFT code, RPBE relaxation (24 atoms, 24 k-points, 9 steps): 26 s on 4 vCPUs (AMD EPYC)"}], "GGAs with dispersion forces": [{"method": "BEEF-vdW", "program": "VASP 6.6.1", "values": {"volume": 12.28, "a": 16.531, "b": 3.754, "c": 9.613, "β": 98.8}}, {"method": "optB86b-vdW", "program": "VASP 6.6.1", "values": {"volume": 11.59, "a": 15.936, "b": 3.738, "c": 9.447, "β": 98.57}}, {"method": "optB88-vdW", "program": "VASP 6.6.1", "values": {"volume": 11.68, "a": 15.973, "b": 3.742, "c": 9.484, "β": 98.51}}, {"method": "PBE+D3", "program": "our DFT code", "values": {"volume": 11.56, "a": 15.86, "b": 3.737, "c": 9.47, "β": 98.6}, "vCPU_hours": 0.2, "longest_run": "Our DFT code, PBE+D3 relaxation (24 atoms, 24 k-points, 8 steps): 16 s on 4 vCPUs (AMD EPYC)"}, {"method": "rev-vdW-DF2", "program": "VASP 6.6.1", "values": {"volume": 11.65, "a": 15.995, "b": 3.74, "c": 9.455, "β": 98.73}}, {"method": "revPBE+D3", "program": "our DFT code", "values": {"volume": 11.55, "a": 15.797, "b": 3.733, "c": 9.497, "β": 98.22}, "vCPU_hours": 0.18, "longest_run": "Our DFT code, revPBE+D3 relaxation (24 atoms, 24 k-points, 8 steps): 14 s on 4 vCPUs (AMD EPYC)"}, {"method": "rVV10", "program": "VASP 6.6.1", "values": {"volume": 11.8, "a": 15.942, "b": 3.759, "c": 9.551, "β": 98.31}}, {"method": "vdW-DF-cx", "program": "VASP 6.6.1", "values": {"volume": 11.56, "a": 15.965, "b": 3.736, "c": 9.412, "β": 98.86}}, {"method": "vdW-DF2", "program": "VASP 6.6.1", "values": {"volume": 12.39, "a": 16.396, "b": 3.782, "c": 9.702, "β": 98.59}}, {"method": "vdW-DF3-opt2", "program": "VASP 6.6.1", "values": {"volume": 11.56, "a": 15.915, "b": 3.736, "c": 9.436, "β": 98.61}}], "meta-GGAs": [{"method": "LAK", "program": "VASP 6.6.1", "values": {"volume": 11.74, "a": 15.988, "b": 3.74, "c": 9.521, "β": 98.31}}, {"method": "MS2", "program": "VASP 6.6.1", "values": {"volume": 11.69, "a": 16.123, "b": 3.741, "c": 9.419, "β": 98.89}}, {"method": "revTPSS", "program": "VASP 6.6.1", "values": {"volume": 11.93, "a": 16.344, "b": 3.768, "c": 9.426, "β": 99.58}}, {"method": "r²SCAN", "program": "our DFT code", "values": {"volume": 11.62, "a": 16.026, "b": 3.734, "c": 9.435, "β": 98.8}, "vCPU_hours": 0.27, "longest_run": "Our DFT code, r²SCAN single point with band energies (24 atoms, 36 k-points, bands at 89 k-points): 14 s on 16 vCPUs (AMD EPYC)"}, {"method": "r²SCAN", "program": "VASP 6.6.1", "values": {"volume": 11.6, "a": 16.001, "b": 3.733, "c": 9.429, "β": 98.82}}, {"method": "r²SCAN", "program": "ABINIT 10.8.3", "values": {"volume": 11.93, "a": 16.366, "b": 3.746, "c": 9.462, "β": 99.33}}, {"method": "r²SCAN+D3", "program": "our DFT code", "values": {"volume": 11.4, "a": 15.774, "b": 3.723, "c": 9.413, "β": 98.31}, "vCPU_hours": 0.31, "longest_run": "Our DFT code, r²SCAN+D3 relaxation (24 atoms, 144 k-points, 2 steps): 19 s on 16 vCPUs (Intel Xeon)"}, {"method": "r²SCAN+D4", "program": "our DFT code", "values": {"volume": 11.46, "a": 15.855, "b": 3.724, "c": 9.418, "β": 98.49}, "vCPU_hours": 0.25, "longest_run": "Our DFT code, r²SCAN+D4 single point (24 atoms, 36 k-points, spin-polarised): 21 s on 4 vCPUs (AMD EPYC)"}, {"method": "r²SCAN+rVV10", "program": "our DFT code", "values": {"volume": 11.41, "a": 15.793, "b": 3.724, "c": 9.412, "β": 98.29}, "vCPU_hours": 0.36, "longest_run": "Our DFT code, r²SCAN+rVV10 relaxation (24 atoms, 36 k-points, 9 steps): 12 s on 16 vCPUs (AMD EPYC)"}, {"method": "SCAN", "program": "VASP 6.6.1", "values": {"volume": 11.54, "a": 15.965, "b": 3.732, "c": 9.408, "β": 98.81}}], "hybrid functionals": [{"method": "B3LYP", "program": "our DFT code", "values": {"volume": 12.1, "a": 16.526, "b": 3.742, "c": 9.527, "β": 99.79}, "vCPU_hours": 0.67, "longest_run": "Our DFT code, B3LYP relaxation (24 atoms, 15 k-points, 9 steps): 46 s on 16 vCPUs (AMD EPYC)"}, {"method": "HSE06", "program": "our DFT code", "values": {"volume": 11.73, "a": 16.29, "b": 3.728, "c": 9.408, "β": 99.65}, "vCPU_hours": 0.69, "longest_run": "Our DFT code, HSE06 relaxation (24 atoms, 15 k-points, 8 steps): 46 s on 16 vCPUs (AMD EPYC)"}, {"method": "HSE06", "program": "VASP 6.6.1", "values": {"volume": 11.72, "a": 16.288, "b": 3.726, "c": 9.405, "β": 99.63}}, {"method": "HSE06+D3", "program": "our DFT code", "values": {"volume": 11.21, "a": 15.713, "b": 3.701, "c": 9.35, "β": 98.47}, "vCPU_hours": 0.59, "longest_run": "Our DFT code, HSE06+D3 relaxation (24 atoms, 15 k-points, 8 steps): 31 s on 16 vCPUs (AMD EPYC)"}, {"method": "HSEsol", "program": "our DFT code", "values": {"volume": 11.34, "a": 15.983, "b": 3.709, "c": 9.307, "β": 99.56}, "vCPU_hours": 1.9, "longest_run": "Our DFT code, HSEsol relaxation (24 atoms, 15 k-points, 11 steps): 4.2 min on 16 vCPUs (AMD EPYC)"}, {"method": "PBE0", "program": "our DFT code", "values": {"volume": 11.72, "a": 16.282, "b": 3.727, "c": 9.406, "β": 99.66}, "vCPU_hours": 0.61, "longest_run": "Our DFT code, PBE0 relaxation (24 atoms, 15 k-points, 8 steps): 56 s on 16 vCPUs (AMD EPYC)"}, {"method": "r²SCAN0", "program": "our DFT code", "values": {"volume": 11.48, "a": 16.058, "b": 3.712, "c": 9.359, "β": 99.05}, "vCPU_hours": 0.9, "longest_run": "Our DFT code, r²SCAN0 relaxation (24 atoms, 15 k-points, 8 steps): 1.9 min on 16 vCPUs (Intel Xeon)"}, {"method": "r²SCANh", "program": "our DFT code", "values": {"volume": 11.57, "a": 16.043, "b": 3.725, "c": 9.403, "β": 98.89}, "vCPU_hours": 0.58, "longest_run": "Our DFT code, r²SCANh relaxation (24 atoms, 15 k-points, 7 steps): 49 s on 16 vCPUs (AMD EPYC)"}]}, "without_a_value": [{"methods": ["r²SCAN-L in VASP"], "why": "Our set-up doesn't run it."}, {"methods": ["OFR2 in VASP"], "why": "Our set-up doesn't run it."}]}